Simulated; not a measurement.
{"formula": "Cs2HgTaBr6", "space_group": "Pmmn", "property": "altermagnetism and spin splitting", "method": {"name": "r²SCAN+rVV10", "program": "dft", "known_error": "Its classing of a given order agreed with a second analysis for all 137 antiferromagnets in our tests, so it is as sure as the calculated order and structure."}, "notes": ["These values belong to the calculated collinear order, which may well not be the real one, and another order would have others.", "The values leave out spin–orbit coupling.", "The remaining notes are on the crystal's structure and ground state.", "Without a U, the gap in r²SCAN+rVV10 of a compound with moments on an open d shell can be several times too narrow.", "The magnetic orders were compared without spin–orbit coupling, which is strong on Ta, and can change which is lowest.", "r²SCAN+rVV10 can choose the wrong magnetic order, or give one to a crystal that really has none."], "caution": "The crystal's structure or ground state is in some doubt; see the notes after the results.", "values": {"is_altermagnet": false, "largest_spin_moment_within_a_sphere_μB": 0.6}, "structure": {"origin_choice": 2, "cell": {"a": 7.424, "b": 11.367, "c": 9.622}, "sites": [["Cs", "4e", 0.25, 0.0082, 0.1968], ["Hg", "2a", 0.25, 0.25, 0.6717], ["Ta", "2b", 0.25, 0.75, 0.8168], ["Br", "4e", 0.25, 0.5227, 0.8211], ["Br", "4f", 0.5078, 0.25, 0.371], ["Br", "4f", 0.5084, 0.25, 0.9899]], "relaxed_in": "r²SCAN+rVV10", "starting_structure": "a calculated one from the Alexandria database"}, "ground_state": {"method": "r²SCAN+rVV10", "program": "dft", "energy_above_hull_meV_per_atom": 114, "magnetic_order": "antiferromagnetic", "kind_of_order_is_decided_in_this_method": false}, "notes_on_the_results": {"notes": ["In the calculated order, spins are opposed in all of the Ta–Ta pairs at 7.42 Å and in half at 7.65 Å. The real crystal's pattern can be another.", "It isn't an altermagnet, since a translation takes one spin's atoms to the other's, which makes the two spins' bands the same at every k-point. None of the orders that were searched is one.", "The remaining notes are on the crystal's structure and ground state.", "The magnetic order is undecided, since the lowest states are too close to rank with confidence. The spins lie 7.4 Å or more apart and hardly couple, so they would be paramagnetic at all but the lowest temperatures.", "The gap depends on the order: in r²SCAN+rVV10 and on the same k-points, another state, with a net moment of 1.0 μB per formula unit, has a gap that is 0.23 eV narrower."]}}